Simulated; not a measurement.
{"formula": "Na2B2Se7", "space_group": "C2/c", "property": "large polarons", "method": {"name": "r²SCAN, by Fröhlich's model and Feynman's solution of it, from the band masses, the Born charges and the vibrations at Γ", "program": "dft", "known_error": "In our tests on six simple semiconductors and halides, the electrons' coupling lay within 20% of the value that follows from measurements in five (listed by Devreese, arXiv:cond-mat/0004497) and was half of it in CuCl (whose measured phonon we took from memory), and holes, edges of d or f bands and compounds of Pb, Bi or Po weren't tested."}, "notes": ["Spin–orbit coupling is left out. Where an edge is made of the levels of Se, other than s levels, it can change that carrier's mass severalfold, and the other values change with the mass.", "Masses are in electron masses, at the polar phonons' energy from each band edge, and α is the Fröhlich coupling. The model leaves out short-range forces, which can trap a carrier whatever its α.", "Here k is in the reciprocal vectors of the cell that is given.", "The remaining notes are on the crystal's structure and ground state.", "The gap in r²SCAN is typically 20 to 30% too narrow, by our tests."], "caution": "Some of these results are doubtful; see the notes after them.", "values": {"electron_frohlich_coupling": 2.74, "electron_polaron_binding_meV": 42, "electron_polaron_mass_m_e": 1.2, "hole_frohlich_coupling": 4.18, "hole_polaron_binding_meV": 64, "hole_polaron_mass_m_e": null, "mean_longitudinal_polar_phonon_meV": 15}, "structure": {"cell": {"a": 14.981, "b": 6.766, "c": 11.95, "beta": 119.25}, "sites": [["Na", "8f", 0.1081, 0.2193, 0.0402], ["B", "8f", 0.1175, 0.2824, 0.3501], ["Se", "4e", 0, 0.4795, 0.25], ["Se", "8f", 0.0868, 0.003, 0.2753], ["Se", "8f", 0.1227, 0.3172, 0.5224], ["Se", "8f", 0.2378, 0.3886, 0.3323]], "relaxed_in": "r²SCAN", "starting_structure": "a measured one from the Crystallography Open Database"}, "ground_state": {"method": "r²SCAN", "program": "dft", "energy_above_hull_meV_per_atom": 0, "magnetic_order": "none"}, "notes_on_the_results": {"notes": ["ε∞ is 5.52 and ε₀ is 11.6, and 1/ε∞ − 1/ε₀, as a mean over directions, is 0.0967. The longitudinal polar modes that screen most lie between 9 and 20 meV.", "Electrons, at a point near k = (0, 0.51, 0): the conductivity mass is 0.57, and α uses ⟨√m⟩² = 0.75. Summed over the polar modes, α is 2.74, and with a mean phonon of 15 meV the length √(ħ/2mω) is 18.6 Å. The polaron is bound by 41.7 meV, and its mass is 1.2. With the band's anisotropy, the coupling is taken to add to the polaron's mass as α = 3.44 would in a round band. By direction and band, the masses run from about 0.26 to 3.2 or more, so one mass stands for them only roughly.", "Holes, at Γ: the conductivity mass is 1.7, and α uses ⟨√m⟩² = 2.1. Summed over the polar modes, α is 4.18, and with a mean phonon of 14 meV the length √(ħ/2mω) is 11.4 Å. The polaron is bound by 63.9 meV, and its mass is 9.4. With the band's anisotropy, the coupling is taken to add to the polaron's mass as α = 5.64 would in a round band. By direction and band, the masses run from about 0.96 to 8.6 or more, so one mass stands for them only roughly. The polaron's mass counts as no value, since at so strong a coupling it rises steeply with any error in α, and the carrier may trap itself."]}, "run_times": {"this_property": ["r²SCAN DFPT Γ-point phonons, permittivity and Born charges with their ground state (22 atoms, 30 k-points, further k-points of its own for the field's response): 3.5 min on 16 vCPUs (Intel Xeon).", "r²SCAN DFPT Γ-point phonons with their ground state (22 atoms, 120 k-points): 6.3 min on 16 vCPUs (Intel Xeon).", "r²SCAN single point with band energies, 4 runs (22 atoms, 24 k-points): from 11 s (bands at 14 k-points) to 82 s (bands at 105 k-points) on 16 vCPUs (Intel Xeon), summing to 2.5 min.", "r²SCAN single point with band energies (22 atoms, 24 k-points, bands at 1 k-point): 25 s on 4 vCPUs (Intel Xeon).", "Together these used 3.3 vCPU-hours."]}}